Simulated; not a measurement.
{"formula": "CsRb2Cu2Cl6", "space_group": "C2/m", "property": "orbital make-up of the electronic states", "method": {"name": "r²SCAN+U+rVV10 (U = 3 eV on Cu), with Löwdin's projections of the states", "program": "our DFT code", "known_error": "In our tests on eleven compounds of Cr to Ni, VASP's U, which acts on other orbitals than our DFT code's, gave the d states 1 to 9 points more of the valence edge, in one made the lowest empty state another band's, and moved the d states' centre up by up to 0.4 eV and the anion's p down by up to 0.6 in the five where those were compared, while another choice of orbitals often changes a share by 10 to 60% of itself."}, "notes": ["Our DFT code projects the states on free atoms' orbitals, made orthogonal by Löwdin's method, and our own script averages over energy, so counts and shares are approximate.", "A shell's centre is the mean energy of the middle 80% of its filled states, over all its element's atoms, and its marks are the means around their 10% and 90% points. Its count includes its share of the bonds, so a formally empty shell has one too.", "Energies are from the Fermi level, and states are counted down to −12 eV, or −17 for Cs 5p, Rb 4p and Cl 3p. A shell may have gaps between its marks, so its centre is a mean and needn't be a level. Weight in a distant band can pull a mark far out, and the centre too.", "The U lowers the filled states of the shell that it acts on and raises the empty ones, so these figures depend on its size.", "Densities of states are of both spins, and are converged to about 5%, except beside narrow peaks and in dips. Those at the Fermi level are averaged over about 0.1 eV, so beside a steep edge they take in its tail.", "The empty d shells of Cs and Rb aren't projected on, though those of Ca, Sr and Ba are. So the other atoms' figures take in part of that weight, and can read up to about a fifth higher than they would beside one of those three.", "The rest of the states lies in shells that aren't named, such as most elements' outer s, or in no orbital, as between the atoms. Most metals' empty p shells aren't projected on, so their neighbours' counts and shares take in part of that weight.", "These states are calculated without spin–orbit coupling, which would split Cs 5p and Rb 4p.", "The remaining notes are on the crystal's structure and ground state.", "r²SCAN+U+rVV10 can choose the wrong magnetic order, or give one to a crystal that really has none."], "caution": "The crystal's structure or ground state is in some doubt; see the notes after the results.", "values": {"filled_shells": {"Cs 5p": {"electrons_per_atom": 6.0, "centre_eV": -7.26, "lower_mark_eV": -7.3, "upper_mark_eV": -7.0}, "Rb 4p": {"electrons_per_atom": 6.0, "centre_eV": -10.04, "lower_mark_eV": -10.2, "upper_mark_eV": -9.9}, "Cu 3d": {"electrons_per_atom": 9.6, "centre_eV": -2.66, "lower_mark_eV": -4.2, "upper_mark_eV": -1.0}, "Cl 3p": {"electrons_per_atom": 5.7, "centre_eV": -2.61, "lower_mark_eV": -4.3, "upper_mark_eV": -1.2}}, "states_at_the_fermi_level_per_eV_per_atom": 0.51, "mean_states_per_eV_per_atom_in_ranges_from_the_fermi_level": {"−1.5 to 0 eV": 0.69, "−0.3 to 0 eV": 0.3, "0 to 0.3 eV": 0.3, "0 to 1.5 eV": 0.061}, "shares_at_the_fermi_level_percent": {"Cu 3d": 62, "Cl 3p": 36, "the rest": 3}, "states_at_the_fermi_level_per_eV_per_atom_of_its_element": {"Cu 3d": 1.72, "Cl 3p": 0.33}}, "structure": {"cell": {"a": 10.543, "b": 7.156, "c": 9.689, "beta": 106.77}, "sites": [["Cs", "2a", 0, 0, 0], ["Rb", "4i", 0.1863, 0, 0.6088], ["Cu", "4i", 0.4853, 0, 0.1721], ["Cl", "4i", 0.3274, 0, 0.9611], ["Cl", "8j", 0.0442, 0.2512, 0.3153]], "relaxed_in": "r²SCAN+U+rVV10 (U = 3 eV on Cu)", "starting_structure": "a calculated one from the Alexandria database"}, "ground_state": {"method": "r²SCAN+U+rVV10", "program": "our DFT code", "energy_above_hull_meV_per_atom": 72, "magnetic_order": "ferromagnetic", "kind_of_order_is_decided_in_this_method": false}, "notes_on_the_results": {"notes": ["Within 1.5 eV of the Fermi level the density of states, per eV and atom and averaged over about 0.1 eV, is highest (1.85) at −1.15 eV. It stays above half of that from −2.33 to −0.93 eV, which reaches beyond those 1.5 eV. Within 1.5 eV of the Fermi level it is lowest (0.000) at the upper end of that range.", "The remaining notes are on the crystal's structure and ground state.", "The crystal's relaxation moved far from the starting structure.", "The magnetic order is undecided, since the lowest states are too close to rank with confidence.", "The electrons with a U may settle in several states, and this is the lowest that a search found in this cell.", "The ground state's Fermi level lies about 0.2 eV above a gap of about 0.6 eV, with 1 electron between them for every 11 atoms, and about 0.2 eV below a gap of about 3.5 eV, with 1 hole between them for every 11 atoms.", "The crystal comes out as a metal with its U, which suits insulators: a U favours moments, and an order of charges or orbitals that would open a gap can be missed."]}, "run_times": {"this_property": ["Our DFT code, r²SCAN+U+rVV10 single point with density of states (11 atoms, 144 k-points, 847-point k-mesh for the density of states, spin-polarised): 1.9 min on 16 vCPUs (Intel Xeon)."]}}